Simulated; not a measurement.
{"formula": "Y5Pt2In", "space_group": "I4/mcm", "property": "a calculation that gave no result", "of": {"calculation": "magnetocrystalline anisotropy", "settings": {"functional": "r2SCAN", "self-consistent": false}}, "method": {"name": "magnetocrystalline anisotropy, for the crystal as relaxed in r²SCAN", "program": "dft"}, "caution": "The crystal's structure or ground state is in some doubt; see the notes after the results.", "structure": {"cell": {"a": 7.854, "c": 13.515}, "sites": [["Y", "4c", 0, 0, 0], ["Y", "16l", 0.1597, 0.6597, 0.1367], ["Pt", "8h", 0.3637, 0.8637, 0], ["In", "4a", 0, 0, 0.25]], "relaxed_in": "r²SCAN", "starting_structure": "a calculated one from the Alexandria database"}, "ground_state": {"method": "r²SCAN", "program": "dft", "energy_above_hull_meV_per_atom": 4, "magnetic_order": "ferromagnetic"}, "notes_on_the_results": {"notes": ["The anisotropy is not settled, since the spins' response to spin–orbit coupling could not be solved.", "The remaining notes are on the crystal's structure and ground state.", "DFT often gives a metal weak moments that the real one lacks, so this one's may not be real."]}, "run_times": {"this_calculation": ["r²SCAN single point with force-theorem magnetic anisotropy, stopped by an error (16 atoms, 5×5×5 k-mesh, spin-polarised): 2.0 min on 16 vCPUs (Intel Xeon)."]}}